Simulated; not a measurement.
{"formula": "Ca2CoHfO6", "space_group": "P2_1/c", "property": "infrared spectrum", "method": {"name": "r²SCAN+U (U = 2.3 eV on Co), from the harmonic vibrations at Γ and the Born charges, with those charges from Berry phases, and with the electronic permittivity in PBEsol+U (U = 3.32 eV on Co)", "program": "dft", "known_error": "In our tests of r²SCAN on 200 measured infrared and Raman lines of 41 crystals, half of the frequencies were within 1.6% and nine in ten within 7%, soft ones worst, but no intensity was compared with a measurement; none of those tests was on a magnet."}, "notes": ["By symmetry, the optical modes are 12Ag + 12Bg, seen in Raman spectra alone; and 17Au + 16Bu, seen in infrared spectra alone.", "Only a few kinds of bond are examined in naming a mode's motion, so it may also stretch others.", "The magnetic order has less symmetry than the atoms, and the modes are averaged over its domains, so any splitting that it causes is left out.", "The lines are at their harmonic, transverse frequencies. Stability away from Γ wasn't calculated. Intensities are areas, averaged over directions and for a mole of the formula as it's written. A relative one has the largest as 100, and is null where symmetry forbids the line. Brackets give the direction of the field that is absorbed. Only the main shares of the kinetic energy are given.", "The values leave out spin–orbit coupling.", "The remaining notes are on the crystal's structure and ground state.", "In our tests on oxides, the gap in r²SCAN with a U missed measured ones by 0.5 eV on average, and was about as often too wide as too narrow.", "r²SCAN+U can choose the wrong magnetic order, or give one to a crystal that really has none."], "caution": "Some of these results are doubtful; see the notes after them.", "values": {"infrared_active_lines": 33, "strongest_line_cm-1": 549, "its_intensity_km_per_mol": 2051, "total_intensity_km_per_mol": 12503, "highest_polar_longitudinal_frequency_cm-1": 702, "lines": [{"frequency_cm-1": 98, "symmetry": "Au (∥ b)", "relative_intensity": 0, "raman_active": false, "kinetic_energy": "Hf 69%"}, {"frequency_cm-1": 108, "symmetry": "Bu (⊥ b)", "relative_intensity": 0, "raman_active": false, "kinetic_energy": "Hf 75%, Ca 16%"}, {"frequency_cm-1": 150, "symmetry": "Au (∥ b)", "relative_intensity": 0, "raman_active": false, "kinetic_energy": "Hf 46%, Ca 39%"}, {"frequency_cm-1": 153, "symmetry": "Ag", "relative_intensity": null, "raman_active": true, "kinetic_energy": "O 75%, Ca 25%"}, {"frequency_cm-1": 153, "symmetry": "Au (∥ b)", "relative_intensity": 0, "raman_active": false, "kinetic_energy": "Hf 53%, Ca 36%"}, {"frequency_cm-1": 165, "symmetry": "Ag", "relative_intensity": null, "raman_active": true, "kinetic_energy": "Ca 84%, O 16%"}, {"frequency_cm-1": 172, "symmetry": "Bu (⊥ b)", "relative_intensity": 10, "raman_active": false, "kinetic_energy": "O 39%, Ca 37%, Co 23%"}, {"frequency_cm-1": 179, "symmetry": "Bg", "relative_intensity": null, "raman_active": true, "kinetic_energy": "Ca 71%, O 29%"}, {"frequency_cm-1": 185, "symmetry": "Au (∥ b)", "relative_intensity": 2, "raman_active": false, "kinetic_energy": "Ca 60%, Co 17%, O 16%"}, {"frequency_cm-1": 190, "symmetry": "Bu (⊥ b)", "relative_intensity": 4, "raman_active": false, "kinetic_energy": "Ca 69%, Hf 22%"}, {"frequency_cm-1": 194, "symmetry": "Bg", "relative_intensity": null, "raman_active": true, "kinetic_energy": "O 80%, Ca 20%"}, {"frequency_cm-1": 196, "symmetry": "Bg", "relative_intensity": null, "raman_active": true, "kinetic_energy": "O 93%"}, {"frequency_cm-1": 200, "symmetry": "Ag", "relative_intensity": null, "raman_active": true, "kinetic_energy": "Ca 87%"}, {"frequency_cm-1": 203, "symmetry": "Bu (⊥ b)", "relative_intensity": 0, "raman_active": false, "kinetic_energy": "Ca 58%, Hf 28%"}, {"frequency_cm-1": 219, "symmetry": "Au (∥ b)", "relative_intensity": 2, "raman_active": false, "kinetic_energy": "Ca 62%"}, {"frequency_cm-1": 225, "symmetry": "Bg", "relative_intensity": null, "raman_active": true, "kinetic_energy": "Ca 86%"}, {"frequency_cm-1": 228, "symmetry": "Bg", "relative_intensity": null, "raman_active": true, "kinetic_energy": "Ca 92%"}, {"frequency_cm-1": 232, "symmetry": "Bu (⊥ b)", "relative_intensity": 61, "raman_active": false, "kinetic_energy": "O 51%, Hf 29%"}, {"frequency_cm-1": 232, "symmetry": "Au (∥ b)", "relative_intensity": 45, "raman_active": false, "kinetic_energy": "O 48%, Hf 30%, Co 19%"}, {"frequency_cm-1": 243, "symmetry": "Bu (⊥ b)", "relative_intensity": 48, "raman_active": false, "kinetic_energy": "O 43%, Hf 33%, Co 19%"}, {"frequency_cm-1": 250, "symmetry": "Ag", "relative_intensity": null, "raman_active": true, "kinetic_energy": "Ca 75%, O 25%"}, {"frequency_cm-1": 258, "symmetry": "Au (∥ b)", "relative_intensity": 5, "raman_active": false, "kinetic_energy": "O 42%, Co 36%"}, {"frequency_cm-1": 272, "symmetry": "Au (∥ b)", "relative_intensity": 4, "raman_active": false, "kinetic_energy": "O 63%, Ca 20%"}, {"frequency_cm-1": 274, "symmetry": "Ag", "relative_intensity": null, "raman_active": true, "kinetic_energy": "O 87%"}, {"frequency_cm-1": 282, "symmetry": "Bu (⊥ b)", "relative_intensity": 2, "raman_active": false, "kinetic_energy": "Ca 44%, O 34%"}, {"frequency_cm-1": 301, "symmetry": "Ag", "relative_intensity": null, "raman_active": true, "kinetic_energy": "O 89%"}, {"frequency_cm-1": 311, "symmetry": "Au (∥ b)", "relative_intensity": 1, "raman_active": false, "kinetic_energy": "O 66%, Ca 16%"}, {"frequency_cm-1": 321, "symmetry": "Au (∥ b)", "relative_intensity": 6, "raman_active": false, "kinetic_energy": "O 78%"}, {"frequency_cm-1": 324, "symmetry": "Bu (⊥ b)", "relative_intensity": 2, "raman_active": false, "kinetic_energy": "O 83%"}, {"frequency_cm-1": 328, "symmetry": "Bg", "relative_intensity": null, "raman_active": true, "kinetic_energy": "O 83%, Ca 17%"}, {"frequency_cm-1": 330, "symmetry": "Bu (⊥ b)", "relative_intensity": 8, "raman_active": false, "kinetic_energy": "O 83%"}, {"frequency_cm-1": 355, "symmetry": "Ag", "relative_intensity": null, "raman_active": true, "kinetic_energy": "O 95%"}, {"frequency_cm-1": 362, "symmetry": "Au (∥ b)", "relative_intensity": 6, "raman_active": false, "kinetic_energy": "O 87%"}, {"frequency_cm-1": 363, "symmetry": "Bg", "relative_intensity": null, "raman_active": true, "kinetic_energy": "O 96%"}, {"frequency_cm-1": 393, "symmetry": "Bu (⊥ b)", "relative_intensity": 3, "raman_active": false, "kinetic_energy": "O 81%, Co 17%"}, {"frequency_cm-1": 407, "symmetry": "Bu (⊥ b)", "relative_intensity": 47, "raman_active": false, "kinetic_energy": "Co 56%, O 42%"}, {"frequency_cm-1": 426, "symmetry": "Au (∥ b)", "relative_intensity": 26, "raman_active": false, "kinetic_energy": "Co 62%, O 36%"}, {"frequency_cm-1": 435, "symmetry": "Bg", "relative_intensity": null, "raman_active": true, "kinetic_energy": "O 99%"}, {"frequency_cm-1": 437, "symmetry": "Bu (⊥ b)", "relative_intensity": 27, "raman_active": false, "kinetic_energy": "Co 51%, O 45%"}, {"frequency_cm-1": 444, "symmetry": "Ag", "relative_intensity": null, "raman_active": true, "kinetic_energy": "O 100%"}, {"frequency_cm-1": 447, "symmetry": "Ag", "relative_intensity": null, "raman_active": true, "kinetic_energy": "O 100%"}, {"frequency_cm-1": 449, "symmetry": "Bu (⊥ b)", "relative_intensity": 13, "raman_active": false, "kinetic_energy": "O 56%, Co 40%"}, {"frequency_cm-1": 454, "symmetry": "Au (∥ b)", "relative_intensity": 5, "raman_active": false, "kinetic_energy": "O 57%, Co 39%"}, {"frequency_cm-1": 476, "symmetry": "Bg", "relative_intensity": null, "raman_active": true, "kinetic_energy": "O 99%"}, {"frequency_cm-1": 483, "symmetry": "Au (∥ b)", "relative_intensity": 4, "raman_active": false, "kinetic_energy": "O 79%, Co 16%"}, {"frequency_cm-1": 544, "symmetry": "Bu (⊥ b)", "relative_intensity": 3, "raman_active": false, "kinetic_energy": "O 88%", "motion": "stretches Co–O"}, {"frequency_cm-1": 548, "symmetry": "Au (∥ b)", "relative_intensity": 0, "raman_active": false, "kinetic_energy": "O 87%", "motion": "stretches Co–O"}, {"frequency_cm-1": 549, "symmetry": "Ag", "relative_intensity": null, "raman_active": true, "kinetic_energy": "O 100%", "motion": "stretches Co–O"}, {"frequency_cm-1": 549, "symmetry": "Au (∥ b)", "relative_intensity": 100, "raman_active": false, "kinetic_energy": "O 94%", "motion": "stretches Co–O"}, {"frequency_cm-1": 554, "symmetry": "Ag", "relative_intensity": null, "raman_active": true, "kinetic_energy": "O 100%", "motion": "stretches Co–O"}, {"frequency_cm-1": 564, "symmetry": "Bu (⊥ b)", "relative_intensity": 91, "raman_active": false, "kinetic_energy": "O 94%", "motion": "stretches Co–O"}, {"frequency_cm-1": 564, "symmetry": "Au (∥ b)", "relative_intensity": 1, "raman_active": false, "kinetic_energy": "O 86%", "motion": "stretches Co–O"}, {"frequency_cm-1": 571, "symmetry": "Bu (⊥ b)", "relative_intensity": 81, "raman_active": false, "kinetic_energy": "O 96%", "motion": "stretches Co–O"}, {"frequency_cm-1": 571, "symmetry": "Bg", "relative_intensity": null, "raman_active": true, "kinetic_energy": "O 100%", "motion": "stretches Co–O"}, {"frequency_cm-1": 724, "symmetry": "Bg", "relative_intensity": null, "raman_active": true, "kinetic_energy": "O 98%", "motion": "stretches Co–O"}, {"frequency_cm-1": 748, "symmetry": "Bg", "relative_intensity": null, "raman_active": true, "kinetic_energy": "O 100%", "motion": "stretches Co–O"}, {"frequency_cm-1": 775, "symmetry": "Ag", "relative_intensity": null, "raman_active": true, "kinetic_energy": "O 100%", "motion": "stretches Co–O"}]}, "structure": {"cell": {"a": 5.396, "b": 5.47, "c": 9.329, "beta": 124.77}, "sites": [["Ca", "4e", 0.2388, 0.0429, 0.7484], ["Co", "2a", 0, 0, 0], ["Hf", "2d", 0.5, 0, 0.5], ["O", "4e", 0.1539, 0.2195, 0.4585], ["O", "4e", 0.2375, 0.6994, 0.4587], ["O", "4e", 0.3182, 0.0202, 0.2385]], "relaxed_in": "r²SCAN+U (U = 2.3 eV on Co)", "starting_structure": "a guess, made by putting other elements into a known structure and scaling its cell"}, "ground_state": {"method": "r²SCAN+U", "program": "dft", "energy_above_hull_meV_per_atom": 68, "magnetic_order": "antiferromagnetic"}, "notes_on_the_results": {"notes": ["HSE06 gave no electronic permittivity. The response to a field didn't converge with the k-points of our usual mesh, and no finer one was run. So PBEsol stood in for HSE06, with a U of 3.32 eV on Co. In our tests PBEsol+U's value was 8 to 34% above HSE06's in seven magnets, and 81% in one with a narrow gap, so it doesn't compare well with another crystal's in HSE06.", "The second strongest line, at 564 cm⁻¹, is 91% as strong as the strongest, so a small error could make them change places.", "The Born charges, as means over directions and each element's atoms, are 2.44 for Ca, 4.09 for Co, 6.82 for Hf and −2.63 for O. A line's dipole needn't follow from the mean Born charges, since their principal values run from −4.76 to −1.45 for O."]}, "run_times": {"this_property": ["r²SCAN+U finite-difference Γ-point phonons with their ground state (40 atoms, 36 k-points, spin-polarised): 70 min on 16 vCPUs (Intel Xeon).", "r²SCAN+U single point with Berry-phase polarisation, 61 runs (40 atoms, 72 k-points, spin-polarised): 75 s to 6.3 min each on 16 vCPUs, summing to 2.7 h.", "HSE06 single point (40 atoms, 12 k-points, spin-polarised): 87 min on 16 vCPUs (Intel Xeon).", "HSE06 DFPT permittivity and Born charges with their ground state (40 atoms, 12 k-points, spin-polarised): 1.8 h on 32 vCPUs (Intel Xeon).", "PBEsol+U single point, 3 runs (40 atoms, spin-polarised): from 24 s (24 k-points) to 1.7 min (96 k-points) on 16 vCPUs (Intel Xeon), summing to 2.7 min.", "PBEsol+U search for the lowest filling of the orbitals (40 atoms, 6 k-points, spin-polarised, light settings): 11 min on 4 vCPUs (Intel Xeon).", "PBEsol+U single point with band energies, 3 runs (40 atoms, 96 k-points, spin-polarised): from 71 s (bands at 10 k-points) to 4.4 min (bands at 76 k-points) on 16 vCPUs (Intel Xeon), summing to 7.1 min.", "PBEsol+U DFPT permittivity and Born charges with their ground state (40 atoms, 12 k-points, spin-polarised): 17 min on 16 vCPUs (Intel Xeon).", "PBEsol+U DFPT permittivity and Born charges with their ground state (40 atoms, 48 k-points, 192-point k-mesh for the field's response in a reduced basis, spin-polarised): 21 min on 32 vCPUs (Intel Xeon).", "Together these used 160 vCPU-hours."]}}